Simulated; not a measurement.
{"material": "amorphous Si₄₅H₃₉C₁₆ at 2.186 g/cm³", "nominal_atomic_percent": {"C": 16.0, "H": 39.0, "Si": 45.0}, "how_its_cells_were_made": "Learned potentials (NEPs) cooled 6 melts of about 138 atoms (starting temperature 3000 to 3300 K) at 6.7 to 7.1 K/ps, at the stated density. Of several coolings of each, the amorphous one of lowest energy was annealed by the learned potential PET-MAD. The amorphous ones were 6 from NEP89. VASP, in r²SCAN+rVV10 without spin, then relaxed each glass's atoms at 0 K. Springs hindered gas molecules from forming while it was hot. The density is an input. So fast a quench leaves far more dangling bonds than a real film has, and the composition may really crystallise or unmix.", "caution": "Some of these results are doubtful; see the notes after them.", "remarks": ["Some of these results are doubtful; see the notes after them."], "cell": "Number 3 of 6. One cell's values scatter about the glass's.", "atoms_in_the_cell": {"C": 22, "H": 54, "Si": 63}, "structure": {"method": "A learned potential's quench, last relaxed in r²SCAN+rVV10 by our DFT code.", "cubic_cell_side_angstrom": 11.662, "positions_angstrom": {"C": [[4.87, 8.1, 8.97], [8.45, 5.4, 10.67], [4.54, 9.52, 9.42], [5.68, 7.38, 10.04], [7.99, 9.21, 8.42], [3.28, 9.64, 10.32], [3.93, 1.21, 9.57], [11.5, 5.42, 9.35], [10.76, 10.11, 10.04], [0.92, 2.44, 9.72], [3.81, 2.24, 8.5], [0.64, 0.44, 7.05], [10.02, 1.38, 8.79], [8.36, 5.72, 9.2], [6.25, 3.16, 10.49], [7.03, 1.05, 8.19], [6.82, 2.8, 5.31], [3.27, 1.11, 10.75], [3.09, 8.34, 11.15], [11.2, 11.04, 6.73], [9.87, 2.89, 8.85], [0.31, 11.02, 9.94]], "H": [[8.48, 11.02, 6.21], [9.6, 1.48, 5.92], [6.04, 2.44, 5.98], [10.68, 6.09, 9.58], [9.54, 0.98, 7.9], [5.19, 0.34, 6.92], [2.71, 7.55, 10.48], [6.66, 7.85, 10.15], [5.85, 6.33, 9.78], [7.24, 2.76, 10.7], [10.68, 9.42, 9.19], [9.32, 5.86, 11.14], [7.4, 5.4, 8.8], [7.6, 10.5, 10.33], [6.37, 3.12, 4.38], [9.86, 9.38, 4.95], [4.45, 10.17, 8.54], [8.5, 4.34, 10.89], [5.48, 8.2, 8.06], [5.41, 9.89, 9.98], [9.81, 10.64, 10.13], [10.87, 9.49, 10.93], [6.35, 4.02, 9.82], [11.62, 5.42, 8.26], [6.56, 0.1, 8.44], [0.54, 11.41, 10.94], [6.05, 0.62, 10.72], [6.29, 1.83, 8.12], [7.53, 0.95, 7.23], [9.51, 0.91, 9.63], [10.07, 3.3, 7.85], [8.65, 8.43, 11.12], [10.32, 1.36, 11.44], [8.49, 8.78, 9.28], [4.79, 10.89, 0.44], [4.63, 0.42, 9.32], [7.05, 10.4, 4.5], [4.66, 3.63, 6.53], [8.85, 3.19, 9.1], [0.73, 5.87, 9.78], [6.99, 9.52, 8.71], [8.54, 10.11, 8.13], [11.62, 10.2, 6.16], [7.57, 5.79, 11.17], [8.42, 6.8, 9.06], [5.68, 2.4, 10.0], [9.12, 5.26, 8.59], [8.16, 3.43, 7.44], [10.76, 3.69, 11.36], [4.61, 2.98, 8.53], [10.82, 10.57, 7.65], [7.48, 1.95, 5.12], [7.74, 1.31, 8.96], [4.44, 4.69, 9.89]], "Si": [[3.61, 4.36, 5.78], [3.43, 6.96, 8.38], [1.92, 2.28, 11.31], [1.53, 5.16, 3.41], [1.79, 10.09, 9.27], [2.43, 7.22, 2.74], [5.49, 3.65, 0.46], [6.71, 6.92, 4.2], [11.17, 3.66, 9.93], [9.34, 8.24, 0.78], [0.23, 5.16, 5.41], [3.36, 1.58, 4.78], [11.28, 7.12, 2.89], [6.84, 6.1, 6.42], [9.72, 11.66, 5.73], [9.76, 4.47, 4.78], [7.29, 0.54, 3.43], [1.85, 10.67, 1.49], [0.06, 4.95, 1.51], [6.08, 8.42, 1.69], [4.06, 2.27, 1.82], [3.48, 3.78, 3.55], [6.75, 9.06, 5.19], [4.37, 8.3, 3.21], [6.94, 10.6, 1.69], [4.57, 8.47, 5.48], [1.53, 3.65, 6.52], [3.69, 10.49, 2.94], [0.45, 10.28, 3.35], [2.19, 4.61, 0.28], [2.21, 3.28, 8.66], [10.19, 11.43, 3.51], [4.23, 5.52, 1.0], [7.12, 4.34, 1.92], [2.66, 9.39, 6.21], [7.89, 8.11, 6.92], [9.09, 0.89, 0.48], [1.74, 8.36, 0.81], [0.15, 0.93, 8.86], [2.21, 11.01, 4.61], [8.36, 2.35, 2.17], [3.96, 1.16, 6.96], [7.83, 6.75, 1.92], [0.18, 7.33, 6.18], [4.99, 0.7, 3.25], [7.89, 4.05, 6.14], [5.34, 5.27, 3.12], [3.42, 11.08, 11.53], [9.72, 8.04, 5.6], [0.03, 1.64, 3.41], [4.52, 6.35, 6.44], [1.71, 1.37, 1.78], [10.33, 3.37, 2.82], [4.74, 7.54, 11.66], [1.05, 1.59, 5.56], [3.03, 5.14, 9.77], [9.25, 6.53, 3.88], [11.4, 7.18, 0.58], [9.27, 10.46, 1.64], [1.53, 8.2, 7.86], [7.19, 11.55, 11.28], [2.34, 11.32, 7.44], [1.12, 8.32, 4.32]]}}, "density": {"method": "It's an input.", "g_per_cm3": 2.19}, "pressure": {"method": "The static pressure at that density, in r²SCAN+rVV10 by our DFT code.", "known_error": "It was within 1.5 GPa of VASP's in 19 films. It depends on the quench, and isn't a prediction of a deposited film's stress.", "gpa": 6.4}, "thermal_conductivity": {"method": "Calculated by the harmonic theory of Allen and Feldman, in r²SCAN+rVV10 without spin, by our plane-wave PAW DFT code. That relaxed the cell's atoms again at its volume, to 0.003 eV/Å, and found its force constants by perturbation theory, at 500 eV and the k-point (¼, ¼, ¼). They were interpolated to 4×4×4 wavevectors. The long-ranged forces of the Born charges are left out in this cell, where the filled and empty levels at that k-point, which may be a defect's, lie within 0.5 eV, and the levels there are smeared by 0.05 eV. A mode's diffusivity sums its couplings to the others by the heat flux, and we gave that sum's delta function a Gaussian's standard deviation of 1.2 meV, which is four spacings of the lower half of the modes. The modes have Bose–Einstein statistics, and the structure is frozen at every temperature. Anharmonicity, the long free paths of sound waves, any electrons' heat and a film's interfaces are left out.", "known_error": "It failed its check, and can read far too low. For 17 films of silicon nitride, silicon and carbon at room temperature, it gave a median 0.7 of the measured value, and 0.4 to 1.0 for eight in ten. It told them apart no better than one constant does. Hydrogenated silicon came out at a third of the measured value, and a bulk diamond-like carbon at under a tenth. Three carbon films read 0.8 to 1.5 at room temperature, and 0.4 to 0.9 at 100 K.", "cautions": ["Some of these results are doubtful; see the notes after them."], "at_300_k_w_per_m_k": 0.566, "along_x_y_and_z_at_300_k_w_per_m_k": [0.536, 0.607, 0.554], "by_temperature_w_per_m_k": {"100 K": 0.346, "150 K": 0.447, "200 K": 0.506, "250 K": 0.542, "300 K": 0.566, "400 K": 0.593, "500 K": 0.607, "600 K": 0.615}, "notes_on_the_results": {"cautions": ["In this cell, halving or doubling the Gaussian changes the value at 100 K by 11%."]}}, "notes_on_the_results": {"caution": ["Some or all of this glass's cells have partly unmixed, into domains about as wide as a cell. So the values can depend on the cell's size, and needn't be a uniform glass's."], "remarks": ["The cells together hold free molecules, which a real film might lose: 3 C2H6, 1 C3H8, 3 CH4."]}, "run_times": ["r²SCAN+rVV10 relaxation, perturbation theory and Allen–Feldman sums in our DFT code (139 atoms): 1,782 s on 16 vCPUs (AMD EPYC)."]}